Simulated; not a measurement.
{"formula": "Zn3InAlO6", "space_group": "R3m", "property": "shifts of the vibrations at Γ with pressure", "method": {"name": "harmonic modes at Γ, from force constants by perturbation theory in r²SCAN, in cells with 2% less and more volume, with the shape and atoms relaxed", "program": "The DFT code, with our own scripts for the modes and their slopes", "known_error": "In our tests on 14 insulators without moments, half of 62 measured slopes, all under 10 cm⁻¹ per GPa, were met within 0.4, and nine in ten within 1.1."}, "notes": ["A Grüneisen parameter is −d ln ν/d ln V, and a slope is that times the frequency over the bulk modulus, both at zero pressure and 0 K.", "In our tests, two codes' Grüneisen parameters differed by up to 0.15 for lines above 170 cm⁻¹, and mostly by up to 0.4 for those from 90 to 150, and none under 90 was compared. For a line near 90 cm⁻¹ that pressure softens fast, they were −5.9 and −4.4.", "Polar modes are taken at their transverse frequencies.", "The remaining notes are on the crystal's structure and ground state.", "The gap of an oxide of Zn, Cd, In or tetravalent Sn in r²SCAN is often half the real one."], "structure": {"cell": {"a": 3.249, "c": 41.285}, "sites": [["Zn", "3a", 0, 0, 0], ["Zn", "3a", 0, 0, 0.1222], ["Zn", "3a", 0, 0, 0.5184], ["In", "3a", 0, 0, 0.2592], ["Al", "3a", 0, 0, 0.3944], ["O", "3a", 0, 0, 0.0612], ["O", "3a", 0, 0, 0.1699], ["O", "3a", 0, 0, 0.349], ["O", "3a", 0, 0, 0.44], ["O", "3a", 0, 0, 0.5659], ["O", "3a", 0, 0, 0.9527]], "relaxed_in": "r²SCAN", "starting_structure": "a calculated one, made by putting other elements into a structure from the Materials Project or the Crystallography Open Database and relaxing it with the learned potential PET-OMat"}, "values": {"highest_mode_slope_cm-1_per_GPa": 4.4, "highest_mode_gruneisen_parameter": 1.09, "least_gruneisen_parameter_of_modes_from_50_cm-1": -2.2, "modes": [{"frequency_cm-1": 55, "symmetry": "E", "allowed_in": "Raman and infrared", "gruneisen_parameter": -2.2, "slope_cm-1_per_GPa": -0.7, "kinetic_energy_and_motion": "In 46%, Zn 28%, O 20%"}, {"frequency_cm-1": 69, "symmetry": "E", "allowed_in": "Raman and infrared", "gruneisen_parameter": -1.8, "slope_cm-1_per_GPa": -0.7, "kinetic_energy_and_motion": "Zn 75%, O 16%"}, {"frequency_cm-1": 106, "symmetry": "E", "allowed_in": "Raman and infrared", "gruneisen_parameter": -0.2, "slope_cm-1_per_GPa": -0.1, "kinetic_energy_and_motion": "Zn 88%"}, {"frequency_cm-1": 149, "symmetry": "A1", "allowed_in": "Raman and infrared", "gruneisen_parameter": 1.2, "slope_cm-1_per_GPa": 1.0, "kinetic_energy_and_motion": "In 38%, Zn 31%, O 23%"}, {"frequency_cm-1": 173, "symmetry": "A1", "allowed_in": "Raman and infrared", "gruneisen_parameter": 1.42, "slope_cm-1_per_GPa": 1.4, "kinetic_energy_and_motion": "Zn 74%, O 20%"}, {"frequency_cm-1": 206, "symmetry": "E", "allowed_in": "Raman and infrared", "gruneisen_parameter": 0.75, "slope_cm-1_per_GPa": 0.9, "kinetic_energy_and_motion": "Al 50%, Zn 27%, O 23%"}, {"frequency_cm-1": 255, "symmetry": "A1", "allowed_in": "Raman and infrared", "gruneisen_parameter": 1.43, "slope_cm-1_per_GPa": 2.1, "kinetic_energy_and_motion": "Zn 70%, In 28%"}, {"frequency_cm-1": 271, "symmetry": "A1", "allowed_in": "Raman and infrared", "gruneisen_parameter": 1.48, "slope_cm-1_per_GPa": 2.3, "kinetic_energy_and_motion": "Zn 57%, O 30%"}, {"frequency_cm-1": 346, "symmetry": "E", "allowed_in": "Raman and infrared", "gruneisen_parameter": 1.3, "slope_cm-1_per_GPa": 2.6, "kinetic_energy_and_motion": "O 99%"}, {"frequency_cm-1": 359, "symmetry": "E", "allowed_in": "Raman and infrared", "gruneisen_parameter": 1.67, "slope_cm-1_per_GPa": 3.5, "kinetic_energy_and_motion": "O 80%, In 19%"}, {"frequency_cm-1": 402, "symmetry": "E", "allowed_in": "Raman and infrared", "gruneisen_parameter": 2.29, "slope_cm-1_per_GPa": 5.4, "kinetic_energy_and_motion": "O 84%, Zn 16%; stretches Zn–O"}, {"frequency_cm-1": 441, "symmetry": "E", "allowed_in": "Raman and infrared", "gruneisen_parameter": 1.83, "slope_cm-1_per_GPa": 4.7, "kinetic_energy_and_motion": "O 89%; stretches Zn–O"}, {"frequency_cm-1": 450, "symmetry": "E", "allowed_in": "Raman and infrared", "gruneisen_parameter": 1.67, "slope_cm-1_per_GPa": 4.4, "kinetic_energy_and_motion": "O 83%; stretches Zn–O"}, {"frequency_cm-1": 452, "symmetry": "A1", "allowed_in": "Raman and infrared", "gruneisen_parameter": 1.79, "slope_cm-1_per_GPa": 4.7, "kinetic_energy_and_motion": "O 70%, Al 22%; stretches Zn–O"}, {"frequency_cm-1": 562, "symmetry": "A1", "allowed_in": "Raman and infrared", "gruneisen_parameter": 0.71, "slope_cm-1_per_GPa": 2.3, "kinetic_energy_and_motion": "O 94%"}, {"frequency_cm-1": 575, "symmetry": "E", "allowed_in": "Raman and infrared", "gruneisen_parameter": 2.07, "slope_cm-1_per_GPa": 7.0, "kinetic_energy_and_motion": "O 72%, Al 28%; stretches Al–O"}, {"frequency_cm-1": 590, "symmetry": "A1", "allowed_in": "Raman and infrared", "gruneisen_parameter": 1.29, "slope_cm-1_per_GPa": 4.4, "kinetic_energy_and_motion": "O 93%; stretches Zn–O"}, {"frequency_cm-1": 603, "symmetry": "A1", "allowed_in": "Raman and infrared", "gruneisen_parameter": 1.03, "slope_cm-1_per_GPa": 3.6, "kinetic_energy_and_motion": "O 90%; stretches Zn–O and Al–O"}, {"frequency_cm-1": 643, "symmetry": "A1", "allowed_in": "Raman and infrared", "gruneisen_parameter": 1.49, "slope_cm-1_per_GPa": 5.6, "kinetic_energy_and_motion": "O 94%; stretches Zn–O"}, {"frequency_cm-1": 697, "symmetry": "A1", "allowed_in": "Raman and infrared", "gruneisen_parameter": 1.09, "slope_cm-1_per_GPa": 4.4, "kinetic_energy_and_motion": "O 60%, Al 36%; stretches Al–O"}], "bulk_modulus_GPa": 171, "percent_change_of_axes_for_1_percent_of_volume": {"a": 0.35, "c": 0.29}}, "ground_state": {"method": "r²SCAN", "program": "dft", "energy_above_hull_meV_per_atom": 33, "magnetic_order": "none"}, "notes_on_the_results": {"notes": ["A separate calculation of its harmonic spectrum, by frozen waves, found no imaginary mode at its own wavevectors."]}, "run_times": {"this_property": ["r²SCAN relaxation in a fixed cell, 5 runs (11 atoms, 361 k-points): from 9 s (3 steps) to 15 s (5 steps) on 16 vCPUs (AMD EPYC), summing to 57 s.", "r²SCAN DFPT Γ-point phonons with their ground state, 3 runs (11 atoms, 169 k-points): 20 to 24 s each on 16 vCPUs (AMD EPYC), summing to 65 s.", "Together these used 33 vCPU-minutes."]}}